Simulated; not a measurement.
{"formula": "MgPtAu", "space_group": "Cm", "property": "relaxed structure and formation energy", "method": {"name": "r²SCAN", "program": "our DFT code", "known_error": "On alloys and other crystals with few anions or none in our tests, it missed measured formation enthalpies by 0.05 eV per atom and volumes by 1.5% on average. Its competing phases and elements may have used any of our builds. Put on one zero, their energies agreed within 0.13 meV per atom in nine of ten, but about one magnetic run in fifty ended in another state."}, "notes": ["A learned potential took the relaxation's first steps, and DFT finished it. No distortion of lower symmetry was looked for, except any that an order of spins or orbitals brings, so the crystal may be unstable against one.", "The values with spin–orbit coupling rest on a further run, with no atom moved. All the others leave it out. In our tests on six compounds, our DFT code and VASP differed by 0.01 eV per atom on average in the coupling's effect on the formation energy.", "The hull is built from a list of measured and predicted phases of these elements, in the same method. Most of those were relaxed by a learned potential and then loosely by DFT, which in a few left the potential's cell as it was.", "In our tests the cohesive energies of 22 transition metals missed by 0.4 eV per atom on average, and a compound carries its elements' errors in proportion.", "The states at the Fermi level are averaged over about 0.1 eV.", "A label such as Mg1 counts that element's sites, in the structure's order.", "The formation energy is relative to hcp Mg, fcc Pt and fcc Au.", "Our list of phases has no other structure of this formula, so none was compared."], "values": {"formation_energy_eV_per_atom": -0.615, "energy_above_hull_meV_per_atom": 35, "cohesive_energy_eV_per_atom": 4.22, "band_gap_eV": 0.0, "states_at_fermi_level_per_eV_per_atom": 0.23, "unenhanced_sommerfeld_coefficient_mJ_per_K2_per_mol_of_atoms": 0.54, "density_g_per_cm3": 14.22, "volume_Å3_per_atom": 16.21, "magnetic_order": "none", "formation_energy_with_spin_orbit_eV_per_atom": -0.602, "band_gap_with_spin_orbit_eV": 0.0, "states_at_fermi_level_with_spin_orbit_per_eV_per_atom": 0.24, "dimensions_of_bonding": 3, "is_polar": true, "nearest_neighbours_Å": {"Mg–Pt": 2.74, "Mg–Au": 2.78, "Pt–Au": 2.79}, "neighbours": {"Mg1": "6 Pt at 2.76 to 2.90 Å, 4 Au (1 at 2.79, 2 at 2.81 and 1 at 2.82 Å) and 2 Mg at 3.02 Å [cuboctahedron]", "Mg2": "5 Pt at 2.74 to 2.92 Å, 5 Au (2 at 2.78, 1 at 2.79 and 2 at 2.84 Å) and 2 Mg at 3.02 Å [cuboctahedron]", "Pt1": "5 Mg at 2.74 to 2.87 Å, 5 Au (1 at 2.81, 2 at 2.88 and 2 at 2.96 Å) and 2 Pt at 2.84 Å [cuboctahedron]", "Pt2": "4 Au (1 at 2.79, 1 at 2.82 and 2 at 2.87 Å), 6 Mg at 2.80 to 2.92 Å and 2 Pt at 2.84 Å [cuboctahedron]", "Au1": "5 Pt at 2.79 to 2.88 Å, 3 Au (1 at 2.80 and 2 at 2.89 Å) and 4 Mg (2 at 2.81 and 2 at 2.84 Å) [cuboctahedron]", "Au2": "5 Mg (2 at 2.78, 2 at 2.79 and 1 at 2.82 Å), 3 Au (1 at 2.80 and 2 at 2.89 Å) and 4 Pt (2 at 2.87 and 2 at 2.96 Å) [cuboctahedron]"}, "lowest_mixture_of_other_formulas": [{"formula": "MgPtAu2", "space_group": "P4/mmm", "share_of_atoms": 0.667, "formation_energy_eV_per_atom": -0.52, "structure_is_from": "Alexandria"}, {"formula": "MgPt", "space_group": "P4/mmm", "share_of_atoms": 0.333, "formation_energy_eV_per_atom": -0.912, "structure_is_by_analogy": true}], "energy_above_that_mixture_meV_per_atom": 35}, "structure": {"cell": {"a": 8.814, "b": 4.087, "c": 5.61, "beta": 105.7}, "sites": [["Mg", "2a", 0, 0, 0], ["Mg", "2a", 0.3159, 0, 0.6396], ["Pt", "2a", 0.3279, 0, 0.1327], ["Pt", "2a", 0.6594, 0, 0.818], ["Au", "2a", 0.6582, 0, 0.3149], ["Au", "2a", 0.9872, 0, 0.4971]], "relaxed_in": "r²SCAN", "before_relaxation": {"source": "a calculated one from the Open Quantum Materials Database", "space_group": "Cm", "cell": {"a": 8.836, "b": 4.109, "c": 5.651, "beta": 105.28}, "sites": [["Mg", "2a", 0, 0, 0], ["Mg", "2a", 0.3169, 0, 0.6402], ["Pt", "2a", 0.3277, 0, 0.1321], ["Pt", "2a", 0.6605, 0, 0.8189], ["Au", "2a", 0.6584, 0, 0.3153], ["Au", "2a", 0.9878, 0, 0.498]]}}, "notes_on_the_results": {"notes": ["No lower state came from starting with parallel spins."]}, "run_times": {"relaxation_and_ground_state": ["The learned potential PET-MAD, first guess at the structure, which DFT may not use (6 atoms): 13 s on 4 vCPUs (AMD EPYC).", "Our DFT code, r²SCAN single point, 5 runs (6 atoms): from 12 s (108 k-points, spin-polarised) to 33 s (972 k-points) on 4 vCPUs (AMD EPYC), summing to 1.8 min.", "Our DFT code, r²SCAN relaxation, 2 runs (6 atoms): 11 s (450 k-points, 5 steps) and 23 s (972 k-points, 4 steps) on 16 vCPUs (AMD EPYC).", "Our DFT code, r²SCAN single point with band energies (6 atoms, 480 k-points, bands at 596 k-points): 20 s on 16 vCPUs (AMD EPYC).", "Our DFT code, r²SCAN single point with density of states (6 atoms, 240 k-points, 1,920-point k-mesh for the density of states): 13 s on 16 vCPUs (AMD EPYC).", "Our DFT code, r²SCAN+SOC single point with density of states (6 atoms, 240 k-points, 1,920-point k-mesh for the density of states): 45 s on 16 vCPUs (AMD EPYC).", "Together these used 38 vCPU-minutes."]}}